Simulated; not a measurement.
{"material": "amorphous AlN on InAs", "family": "amorphous insulators on silicon, germanium and other cubic channels", "design": {"channel": "InAs", "host": "Al", "guest": "Al", "share": 0.4, "nitrogen": 1}, "what": "one periodic stack of amorphous AlN and InAs(001), with two interfaces", "formula": "Al109In48As40N117", "method": "A stack is periodic, with two abrupt interfaces on InAs(001), and has no native oxide, interlayer, hydrogen or fixed charge. Both of the channel's faces end in In. The insulator has just enough extra anions to take the electrons of the faces' cut bonds. The insulator was melted and quenched between the faces by the learned potential PET-MAD, with every mass set to 25 u, under restraints that keep the channel whole, its back bonds free of anions, the anions apart and the film unpolarised. Then r²SCAN relaxed it for up to about eight steps at one k-point, with the channel's inner planes held, and lined up the two sides by the potentials at their atoms. The insulator's edges are medians over 6 cells of the glass alone, which PET-MAD quenched and r²SCAN relaxed. They are from PBE0 with 1/ε∞ of exact exchange, in one snapshot of PET-MAD's zero-point and 300 K vibrations. The channel's edges are HSE06's at r²SCAN's lattice, with the valence edge raised as spin–orbit coupling raises r²SCAN's. The code is our DFT code, but for the channel's lattice and spin–orbit shift and the glass's ε∞, which are VASP's.", "check_against_measurements": {"summary": "This method failed its check, against internal photoemission from one group on 12 channels and photoemission from seven groups on silicon. Between channels, a change in the insulator's conduction edge over the channel's valence edge was 0.68 eV off (root mean square), where 0.5 was allowed and predicting no change gives 0.70. A change of insulator was 0.69 eV off for electrons, against 0.64, and 0.87 for holes, against 0.92. Without silica, both were about twice as far off as predicting no change. Against internal photoemission, the conduction edges of insulators other than silica lay 0.5 eV too low on silicon, on average, and 0.5 eV too high on germanium. Barriers for holes were 0.7 eV too high on average, and Al₂O₃'s and HfO₂'s on silicon 0.9 to 2.3 eV too high. Nine of the alloy channels weren't compared, SiGe among them. The channel's gap, which the barrier for electrons subtracts, is unchecked, as are the density, the permittivity and the bonds.", "properties": {}}, "caveats": ["The potential feels no long-range field, and it sets where the ions near the interface end up, and so the interface's dipole. Melting eight pairs again in r²SCAN moved their mean barriers by up to 0.7 eV, and the standard errors leave that out.", "A stack has a gap if r²SCAN gives it over 0.3 eV at its one k-point. The others are averaged in, and the mean is unsound if they are the majority.", "By our own rule, a cell is partly crystallised if its cations' strongest Bragg peak is over half a perfect crystal's. Glassy ones have 0.15 to 0.4 of it, and some lie between.", "The hybrid's gaps of these glasses can miss those of real films by about 2 eV either way. Silica's is 9.9 eV against a measured 8.9 (Afanas'ev and Stesmans, 2000)."], "this_stack": {"electron_barrier_ev": 2.45, "hole_barrier_ev": 0.952, "r2scan_gap_at_one_k_point_ev": 0.035}, "mean_of_all_stacks": {"electron_barrier_ev": 2.413, "hole_barrier_ev": 0.99, "percent_with_a_gap": 70.0}, "partly_crystallised": false, "strongest_bragg_peak_of_the_cations": 0.166, "mean_atom_of_the_channel_faces": {"bonds_to_insulator_anions": 1.812, "bonds_to_insulator_cations": 0.875, "bonds_along_the_face": 0.125, "share_with_under_four_bonds": 0.125}, "largest_force_left_ev_angstrom": 0.087, "quench_ps": 13.8, "structure_from_learned_potential": {"lattice_angstrom": [[12.219, 0.0, 0.0], [0.0, 12.219, 0.0], [0.0, 0.0, 35.13]], "sites_fractional": [["In", 0.9872, 0.982, 0.4176], ["In", 0.2101, 0.2225, 0.4341], ["In", 0.0467, 0.5203, 0.4479], ["In", 0.2151, 0.7364, 0.4251], ["In", 0.5309, 0.0331, 0.4321], ["In", 0.7887, 0.3065, 0.4467], ["In", 0.4755, 0.4935, 0.4385], ["In", 0.8138, 0.7675, 0.4474], ["As", 0.1261, 0.3816, 0.393], ["As", 0.3766, 0.1336, 0.392], ["As", 0.1361, 0.8826, 0.3803], ["As", 0.3766, 0.6324, 0.3904], ["As", 0.6341, 0.3881, 0.3966], ["As", 0.8679, 0.1436, 0.3948], ["As", 0.6476, 0.8756, 0.4009], ["As", 0.8996, 0.6292, 0.3968], ["In", 0.0013, 0.2549, 0.3482], ["In", 0.2678, 0.0158, 0.3435], ["In", 0.9971, 0.7465, 0.3453], ["In", 0.2525, 0.4999, 0.3471], ["In", 0.51, 0.2608, 0.3488], ["In", 0.7519, 0.0047, 0.3494], ["In", 0.5101, 0.7594, 0.3494], ["In", 0.758, 0.5089, 0.3503], ["As", 0.125, 0.125, 0.3043], ["As", 0.375, 0.375, 0.3043], ["As", 0.125, 0.625, 0.3043], ["As", 0.375, 0.875, 0.3043], ["As", 0.625, 0.125, 0.3043], ["As", 0.875, 0.375, 0.3043], ["As", 0.625, 0.625, 0.3043], ["As", 0.875, 0.875, 0.3043], ["In", 0.0, 0.0, 0.2609], ["In", 0.25, 0.25, 0.2609], ["In", 0.0, 0.5, 0.2609], ["In", 0.25, 0.75, 0.2609], ["In", 0.5, 0.0, 0.2609], ["In", 0.75, 0.25, 0.2609], ["In", 0.5, 0.5, 0.2609], ["In", 0.75, 0.75, 0.2609], ["As", 0.125, 0.375, 0.2174], ["As", 0.375, 0.125, 0.2174], ["As", 0.125, 0.875, 0.2174], ["As", 0.375, 0.625, 0.2174], ["As", 0.625, 0.375, 0.2174], ["As", 0.875, 0.125, 0.2174], ["As", 0.625, 0.875, 0.2174], ["As", 0.875, 0.625, 0.2174], ["In", 0.0, 0.25, 0.1739], ["In", 0.25, 0.0, 0.1739], ["In", 0.0, 0.75, 0.1739], ["In", 0.25, 0.5, 0.1739], ["In", 0.5, 0.25, 0.1739], ["In", 0.75, 0.0, 0.1739], ["In", 0.5, 0.75, 0.1739], ["In", 0.75, 0.5, 0.1739], ["As", 0.125, 0.125, 0.1304], ["As", 0.375, 0.375, 0.1304], ["As", 0.125, 0.625, 0.1304], ["As", 0.375, 0.875, 0.1304], ["As", 0.625, 0.125, 0.1304], ["As", 0.875, 0.375, 0.1304], ["As", 0.625, 0.625, 0.1304], ["As", 0.875, 0.875, 0.1304], ["In", 0.9913, 0.0056, 0.0894], ["In", 0.2502, 0.2529, 0.084], ["In", 0.002, 0.4932, 0.0876], ["In", 0.2542, 0.7482, 0.0887], ["In", 0.4782, 0.0155, 0.0838], ["In", 0.7426, 0.2555, 0.0853], ["In", 0.5053, 0.4917, 0.0837], ["In", 0.7375, 0.7632, 0.0886], ["As", 0.1099, 0.364, 0.0386], ["As", 0.3657, 0.1411, 0.0321], ["As", 0.1175, 0.8731, 0.0496], ["As", 0.3703, 0.6235, 0.043], ["As", 0.6347, 0.3781, 0.0359], ["As", 0.8464, 0.1022, 0.0455], ["As", 0.5931, 0.8693, 0.0444], ["As", 0.8876, 0.6459, 0.0524], ["In", 0.9766, 0.1967, 0.9989], ["In", 0.1914, 0.0287, 0.0085], ["In", 0.9925, 0.7691, 0.0019], ["In", 0.1979, 0.5456, 0.0096], ["In", 0.529, 0.3093, 0.9641], ["In", 0.7242, 0.962, 0.9963], ["In", 0.4925, 0.7368, 0.9931], ["In", 0.7403, 0.5646, 0.0106], ["Al", 0.7764, 0.1434, 0.8437], ["N", 0.3417, 0.4146, 0.8835], ["N", 0.2203, 0.731, 0.8009], ["Al", 0.2306, 0.5142, 0.8895], ["N", 0.5251, 0.3796, 0.4867], ["Al", 0.2468, 0.2152, 0.7859], ["N", 0.5646, 0.3617, 0.8519], ["Al", 0.873, 0.5072, 0.809], ["N", 0.7729, 0.6759, 0.5756], ["Al", 0.3228, 0.4829, 0.6697], ["Al", 0.2585, 0.7226, 0.5777], ["Al", 0.769, 0.8152, 0.931], ["Al", 0.5057, 0.8865, 0.9127], ["N", 0.827, 0.4542, 0.6703], ["Al", 0.2992, 0.6516, 0.835], ["N", 0.5851, 0.3202, 0.5697], ["Al", 0.1347, 0.2041, 0.8752], ["Al", 0.3138, 0.0561, 0.8558], ["Al", 0.2811, 0.408, 0.4994], ["Al", 0.4363, 0.8597, 0.6057], ["N", 0.7137, 0.4779, 0.5297], ["Al", 0.9242, 0.6415, 0.5797], ["N", 0.5055, 0.9058, 0.5504], ["Al", 0.3279, 0.4698, 0.7739], ["Al", 0.8836, 0.203, 0.9183], ["N", 0.8227, 0.9583, 0.757], ["N", 0.9336, 0.3051, 0.9558], ["N", 0.8322, 0.0057, 0.6778], ["Al", 0.0996, 0.4904, 0.7193], ["Al", 0.9447, 0.6872, 0.7488], ["Al", 0.0881, 0.2866, 0.5835], ["Al", 0.2494, 0.763, 0.7481], ["Al", 0.0493, 0.8536, 0.5782], ["Al", 0.4611, 0.5033, 0.5168], ["Al", 0.6537, 0.307, 0.8941], ["N", 0.6433, 0.9189, 0.938], ["N", 0.1773, 0.16, 0.7435], ["Al", 0.4385, 0.3306, 0.5862], ["Al", 0.666, 0.4117, 0.8157], ["Al", 0.6497, 0.2119, 0.7755], ["N", 0.9143, 0.4156, 0.4715], ["N", 0.6167, 0.414, 0.6962], ["Al", 0.0795, 0.4861, 0.6266], ["Al", 0.9223, 0.7411, 0.8348], ["N", 0.6866, 0.0169, 0.861], ["Al", 0.8903, 0.4507, 0.7185], ["N", 0.3078, 0.7863, 0.5259], ["Al", 0.4584, 0.6015, 0.7192], ["Al", 0.904, 0.3352, 0.8585], ["Al", 0.9161, 0.973, 0.9482], ["N", 0.1197, 0.9659, 0.6697], ["N", 0.3956, 0.7362, 0.735], ["Al", 0.0136, 0.0239, 0.4978], ["Al", 0.2587, 0.6529, 0.5042], ["Al", 0.8409, 0.3308, 0.6412], ["Al", 0.687, 0.2286, 0.5964], ["Al", 0.8257, 0.7745, 0.5376], ["Al", 0.1974, 0.0244, 0.7668], ["N", 0.5323, 0.636, 0.5253], ["N", 0.8855, 0.5428, 0.9559], ["N", 0.0111, 0.3604, 0.7204], ["N", 0.1025, 0.4778, 0.9164], ["N", 0.7956, 0.6714, 0.4972], ["Al", 0.4522, 0.2464, 0.4849], ["N", 0.9709, 0.5794, 0.7135], ["Al", 0.138, 0.0076, 0.923], ["Al", 0.3088, 0.1023, 0.583], ["N", 0.5172, 0.1113, 0.4836], ["N", 0.669, 0.5691, 0.8239], ["Al", 0.4697, 0.4811, 0.8615], ["N", 0.4931, 0.2265, 0.6957], ["Al", 0.6711, 0.4474, 0.5808], ["Al", 0.5613, 0.8885, 0.6644], ["Al", 0.8744, 0.2968, 0.777], ["N", 0.3693, 0.4067, 0.5444], ["Al", 0.0275, 0.5375, 0.8716], ["N", 0.7476, 0.2464, 0.501], ["Al", 0.6846, 0.5095, 0.6618], ["Al", 0.4621, 0.5857, 0.6202], ["Al", 0.6425, 0.6623, 0.8678], ["Al", 0.8889, 0.6045, 0.6681], ["N", 0.9933, 0.6143, 0.6276], ["N", 0.5431, 0.7808, 0.8743], ["N", 0.3163, 0.0731, 0.6713], ["N", 0.742, 0.6556, 0.6665], ["N", 0.6809, 0.1582, 0.7285], ["N", 0.4141, 0.5651, 0.8142], ["Al", 0.3068, 0.3157, 0.8452], ["Al", 0.8448, 0.8697, 0.7099], ["Al", 0.85, 0.5918, 0.906], ["Al", 0.6455, 0.3442, 0.5181], ["Al", 0.719, 0.0696, 0.6468], ["N", 0.7319, 0.224, 0.6497], ["Al", 0.1175, 0.614, 0.7959], ["Al", 0.3369, 0.283, 0.9141], ["Al", 0.645, 0.265, 0.6888], ["N", 0.9763, 0.7577, 0.5474], ["N", 0.9615, 0.6288, 0.8015], ["N", 0.1703, 0.4923, 0.7674], ["Al", 0.5732, 0.8957, 0.8418], ["Al", 0.8209, 0.9346, 0.8581], ["Al", 0.8616, 0.2073, 0.5292], ["N", 0.9899, 0.3504, 0.6237], ["N", 0.1311, 0.6657, 0.9716], ["Al", 0.0684, 0.3273, 0.6705], ["N", 0.9696, 0.9699, 0.6007], ["Al", 0.5649, 0.6454, 0.7935], ["Al", 0.0447, 0.995, 0.843], ["N", 0.4044, 0.1955, 0.605], ["N", 0.0007, 0.2534, 0.8875], ["N", 0.405, 0.7119, 0.5924], ["N", 0.0631, 0.1844, 0.6757], ["N", 0.3706, 0.195, 0.8708], ["Al", 0.6789, 0.6245, 0.5306], ["Al", 0.0496, 0.0604, 0.5678], ["N", 0.1599, 0.0528, 0.8734], ["Al", 0.6611, 0.4664, 0.7431], ["Al", 0.0795, 0.7279, 0.6517], ["Al", 0.4922, 0.296, 0.8096], ["Al", 0.107, 0.8534, 0.7077], ["N", 0.4138, 0.6113, 0.6689], ["N", 0.9776, 0.2931, 0.5444], ["Al", 0.9711, 0.9603, 0.6543], ["N", 0.1643, 0.1619, 0.5694], ["Al", 0.069, 0.3325, 0.9275], ["Al", 0.4871, 0.3588, 0.7213], ["N", 0.73, 0.6742, 0.911], ["N", 0.3793, 0.4517, 0.6192], ["Al", 0.6886, 0.7044, 0.7133], ["Al", 0.8113, 0.0815, 0.725], ["Al", 0.5137, 0.84, 0.7459], ["Al", 0.1093, 0.4016, 0.8095], ["Al", 0.1784, 0.101, 0.6858], ["Al", 0.7482, 0.8363, 0.7811], ["Al", 0.0303, 0.5847, 0.9439], ["N", 0.8176, 0.0855, 0.9419], ["N", 0.716, 0.0722, 0.5923], ["N", 0.4033, 0.7901, 0.9415], ["N", 0.2916, 0.6584, 0.8896], ["N", 0.1521, 0.5287, 0.8414], ["Al", 0.8481, 0.5168, 0.5073], ["N", 0.881, 0.4875, 0.8666], ["Al", 0.2458, 0.7539, 0.9322], ["N", 0.538, 0.1507, 0.8074], ["N", 0.1316, 0.4299, 0.4971], ["Al", 0.4551, 0.7561, 0.5417], ["N", 0.3813, 0.4648, 0.724], ["Al", 0.9139, 0.3966, 0.5743], ["N", 0.5965, 0.6048, 0.7425], ["Al", 0.8271, 0.4078, 0.9518], ["Al", 0.0998, 0.5059, 0.5421], ["Al", 0.5123, 0.1261, 0.8685], ["N", 0.1311, 0.6905, 0.4752], ["Al", 0.3428, 0.7363, 0.6812], ["N", 0.4512, 0.9825, 0.87], ["N", 0.9267, 0.0775, 0.5355], ["N", 0.7928, 0.8089, 0.831], ["N", 0.5881, 0.1771, 0.9119], ["N", 0.091, 0.1624, 0.4811], ["Al", 0.6834, 0.697, 0.618], ["N", 0.802, 0.4429, 0.7626], ["N", 0.5703, 0.0412, 0.6618], ["N", 0.1472, 0.4237, 0.5844], ["N", 0.9649, 0.8978, 0.4699], ["N", 0.89, 0.889, 0.9039], ["Al", 0.6306, 0.5585, 0.9343], ["N", 0.306, 0.9516, 0.5931], ["N", 0.1659, 0.4568, 0.6707], ["N", 0.5787, 0.3576, 0.7706], ["N", 0.1554, 0.7931, 0.6098], ["N", 0.7562, 0.2585, 0.8077], ["N", 0.0349, 0.8389, 0.8453], ["N", 0.6823, 0.4083, 0.9351], ["N", 0.9835, 0.6653, 0.8964], ["N", 0.9016, 0.0525, 0.8363], ["N", 0.1956, 0.2487, 0.9241], ["N", 0.0548, 0.0514, 0.9653], ["Al", 0.3525, 0.9627, 0.704], ["N", 0.1706, 0.2731, 0.8287], ["N", 0.8072, 0.7462, 0.7423], ["Al", 0.4648, 0.0241, 0.5213], ["Al", 0.0268, 0.322, 0.4955], ["N", 0.1091, 0.9375, 0.533], ["N", 0.7852, 0.3535, 0.5929], ["N", 0.0649, 0.7757, 0.7528], ["N", 0.3527, 0.329, 0.7948], ["N", 0.9494, 0.5233, 0.5487], ["N", 0.5862, 0.8167, 0.7928], ["N", 0.3477, 0.539, 0.4814], ["N", 0.962, 0.3746, 0.8102], ["Al", 0.2377, 0.9187, 0.6385], ["N", 0.6011, 0.8326, 0.6172], ["Al", 0.2636, 0.9258, 0.5408], ["Al", 0.4394, 0.0618, 0.7841], ["Al", 0.5541, 0.0876, 0.7114], ["N", 0.6121, 0.5486, 0.6155], ["N", 0.0748, 0.9867, 0.7919], ["Al", 0.9306, 0.0357, 0.7834], ["Al", 0.2198, 0.1637, 0.5144], ["Al", 0.8381, 0.0007, 0.5692], ["Al", 0.6852, 0.0563, 0.9159], ["Al", 0.6414, 0.9245, 0.575], ["Al", 0.4363, 0.1462, 0.6529], ["N", 0.3225, 0.0615, 0.5279], ["Al", 0.4401, 0.6908, 0.9007], ["N", 0.614, 0.8306, 0.7074], ["N", 0.7891, 0.2536, 0.8811], ["N", 0.9175, 0.164, 0.7531], ["N", 0.53, 0.5725, 0.8963], ["N", 0.1447, 0.8602, 0.9245], ["Al", 0.0245, 0.8109, 0.8967], ["N", 0.9659, 0.8158, 0.6778], ["N", 0.6034, 0.613, 0.9812], ["Al", 0.0495, 0.8029, 0.5022], ["N", 0.3033, 0.264, 0.4841], ["N", 0.2386, 0.9131, 0.7356], ["N", 0.1934, 0.732, 0.6888], ["Al", 0.0401, 0.2106, 0.7274], ["N", 0.3925, 0.8661, 0.6612], ["N", 0.7584, 0.8989, 0.5453], ["N", 0.4674, 0.9914, 0.7399], ["Al", 0.2842, 0.4783, 0.5789], ["N", 0.2167, 0.5985, 0.552], ["Al", 0.1029, 0.8367, 0.7982], ["N", 0.856, 0.8549, 0.9768], ["N", 0.3028, 0.0731, 0.8027]]}, "structure_after_r2scan": {"lattice_angstrom": [[12.219, 0.0, 0.0], [0.0, 12.219, 0.0], [0.0, 0.0, 35.13]], "sites_fractional": [["In", 0.9849, 0.9773, 0.4173], ["In", 0.2081, 0.2107, 0.4343], ["In", 0.045, 0.5091, 0.4483], ["In", 0.2127, 0.7298, 0.4246], ["In", 0.5312, 0.0251, 0.4337], ["In", 0.7852, 0.2968, 0.446], ["In", 0.4712, 0.4821, 0.4385], ["In", 0.8132, 0.7605, 0.4482], ["As", 0.1292, 0.376, 0.3933], ["As", 0.379, 0.1292, 0.3923], ["As", 0.137, 0.8808, 0.3809], ["As", 0.3781, 0.6299, 0.3911], ["As", 0.6339, 0.3858, 0.3963], ["As", 0.8675, 0.1398, 0.394], ["As", 0.6474, 0.8705, 0.4009], ["As", 0.8996, 0.6243, 0.3967], ["In", 0.0013, 0.2543, 0.3485], ["In", 0.2673, 0.0147, 0.3437], ["In", 0.9961, 0.7453, 0.3459], ["In", 0.2526, 0.4995, 0.3476], ["In", 0.5095, 0.2602, 0.3493], ["In", 0.7495, 0.0022, 0.3495], ["In", 0.5089, 0.7584, 0.3496], ["In", 0.7583, 0.509, 0.3506], ["As", 0.125, 0.125, 0.3043], ["As", 0.375, 0.375, 0.3043], ["As", 0.125, 0.625, 0.3043], ["As", 0.375, 0.875, 0.3043], ["As", 0.625, 0.125, 0.3043], ["As", 0.875, 0.375, 0.3043], ["As", 0.625, 0.625, 0.3043], ["As", 0.875, 0.875, 0.3043], ["In", 0.0, 0.0, 0.2609], ["In", 0.25, 0.25, 0.2609], ["In", 0.0, 0.5, 0.2609], ["In", 0.25, 0.75, 0.2609], ["In", 0.5, 0.0, 0.2609], ["In", 0.75, 0.25, 0.2609], ["In", 0.5, 0.5, 0.2609], ["In", 0.75, 0.75, 0.2609], ["As", 0.125, 0.375, 0.2174], ["As", 0.375, 0.125, 0.2174], ["As", 0.125, 0.875, 0.2174], ["As", 0.375, 0.625, 0.2174], ["As", 0.625, 0.375, 0.2174], ["As", 0.875, 0.125, 0.2174], ["As", 0.625, 0.875, 0.2174], ["As", 0.875, 0.625, 0.2174], ["In", 0.0, 0.25, 0.1739], ["In", 0.25, 0.0, 0.1739], ["In", 0.0, 0.75, 0.1739], ["In", 0.25, 0.5, 0.1739], ["In", 0.5, 0.25, 0.1739], ["In", 0.75, 0.0, 0.1739], ["In", 0.5, 0.75, 0.1739], ["In", 0.75, 0.5, 0.1739], ["As", 0.125, 0.125, 0.1304], ["As", 0.375, 0.375, 0.1304], ["As", 0.125, 0.625, 0.1304], ["As", 0.375, 0.875, 0.1304], ["As", 0.625, 0.125, 0.1304], ["As", 0.875, 0.375, 0.1304], ["As", 0.625, 0.625, 0.1304], ["As", 0.875, 0.875, 0.1304], ["In", 0.9958, 0.0012, 0.0887], ["In", 0.25, 0.2525, 0.0833], ["In", 0.0032, 0.491, 0.0871], ["In", 0.2556, 0.7465, 0.0881], ["In", 0.4814, 0.0131, 0.0834], ["In", 0.7453, 0.253, 0.0845], ["In", 0.5088, 0.4889, 0.0829], ["In", 0.7401, 0.76, 0.0877], ["As", 0.1064, 0.3573, 0.0381], ["As", 0.3697, 0.1397, 0.0319], ["As", 0.1226, 0.8718, 0.0476], ["As", 0.3731, 0.6203, 0.0427], ["As", 0.6411, 0.377, 0.0346], ["As", 0.8435, 0.0911, 0.0465], ["As", 0.5928, 0.8626, 0.0439], ["As", 0.894, 0.6469, 0.0522], ["In", 0.9708, 0.1775, 0.9976], ["In", 0.1949, 0.0286, 0.0058], ["In", 0.0008, 0.7644, 0.9994], ["In", 0.2006, 0.5366, 0.0108], ["In", 0.5373, 0.2917, 0.9645], ["In", 0.726, 0.9494, 0.9949], ["In", 0.4968, 0.7281, 0.9913], ["In", 0.7562, 0.565, 0.0065], ["Al", 0.7789, 0.1306, 0.8434], ["N", 0.3414, 0.3961, 0.8835], ["N", 0.2275, 0.7221, 0.8049], ["Al", 0.2316, 0.4955, 0.891], ["N", 0.5222, 0.3653, 0.4859], ["Al", 0.2474, 0.199, 0.7858], ["N", 0.5641, 0.3461, 0.8517], ["Al", 0.8792, 0.4912, 0.8081], ["N", 0.7687, 0.66, 0.5744], ["Al", 0.323, 0.4683, 0.6696], ["Al", 0.2535, 0.7046, 0.5751], ["Al", 0.7691, 0.8002, 0.9297], ["Al", 0.5067, 0.8701, 0.9112], ["N", 0.8244, 0.4363, 0.6702], ["Al", 0.2928, 0.6279, 0.8372], ["N", 0.5819, 0.3041, 0.5691], ["Al", 0.1339, 0.1874, 0.8743], ["Al", 0.3139, 0.0396, 0.855], ["Al", 0.2765, 0.3919, 0.4995], ["Al", 0.4335, 0.8448, 0.6059], ["N", 0.7099, 0.4632, 0.529], ["Al", 0.9198, 0.6267, 0.5777], ["N", 0.5012, 0.8894, 0.5509], ["Al", 0.3293, 0.4546, 0.7742], ["Al", 0.8836, 0.1893, 0.9179], ["N", 0.8242, 0.9449, 0.7557], ["N", 0.9331, 0.2906, 0.9556], ["N", 0.8351, 0.9937, 0.6771], ["Al", 0.1008, 0.4716, 0.7187], ["Al", 0.9504, 0.6703, 0.7468], ["Al", 0.0846, 0.2711, 0.5829], ["Al", 0.2677, 0.7587, 0.7558], ["Al", 0.0392, 0.8406, 0.5747], ["Al", 0.4572, 0.4864, 0.5164], ["Al", 0.6539, 0.2931, 0.8935], ["N", 0.6438, 0.9032, 0.9367], ["N", 0.1765, 0.1441, 0.7431], ["Al", 0.4352, 0.3139, 0.586], ["Al", 0.6657, 0.3978, 0.8164], ["Al", 0.6508, 0.1987, 0.7754], ["N", 0.9112, 0.4033, 0.4706], ["N", 0.6162, 0.3995, 0.6963], ["Al", 0.0781, 0.4701, 0.6259], ["Al", 0.9209, 0.7261, 0.8327], ["N", 0.6887, 0.0054, 0.8604], ["Al", 0.8915, 0.4336, 0.7179], ["N", 0.3032, 0.7704, 0.5248], ["Al", 0.4607, 0.585, 0.719], ["Al", 0.9069, 0.3224, 0.8584], ["Al", 0.9153, 0.9586, 0.9467], ["N", 0.1283, 0.9538, 0.6675], ["N", 0.3984, 0.7213, 0.7345], ["Al", 0.0084, 0.0095, 0.497], ["Al", 0.2554, 0.6363, 0.5026], ["Al", 0.8387, 0.3157, 0.6402], ["Al", 0.6841, 0.2137, 0.5959], ["Al", 0.8182, 0.7591, 0.5367], ["Al", 0.1972, 0.0082, 0.7664], ["N", 0.5263, 0.6202, 0.5246], ["N", 0.8846, 0.5287, 0.9563], ["N", 0.0125, 0.3441, 0.7191], ["N", 0.1025, 0.4611, 0.9168], ["N", 0.7886, 0.657, 0.4959], ["Al", 0.4476, 0.2337, 0.4865], ["N", 0.9729, 0.5622, 0.7113], ["Al", 0.1375, 0.992, 0.9221], ["Al", 0.3026, 0.0824, 0.5842], ["N", 0.5125, 0.0982, 0.4857], ["N", 0.6657, 0.5533, 0.8241], ["Al", 0.4686, 0.4649, 0.8614], ["N", 0.4941, 0.2125, 0.6958], ["Al", 0.668, 0.4318, 0.5801], ["Al", 0.5625, 0.8747, 0.6638], ["Al", 0.8748, 0.2821, 0.7774], ["N", 0.3662, 0.3888, 0.5439], ["Al", 0.0316, 0.5249, 0.8718], ["N", 0.7452, 0.2329, 0.4998], ["Al", 0.6816, 0.4939, 0.6615], ["Al", 0.459, 0.5712, 0.6197], ["Al", 0.639, 0.6434, 0.8682], ["Al", 0.886, 0.5804, 0.6666], ["N", 0.9877, 0.598, 0.6262], ["N", 0.5426, 0.7635, 0.8734], ["N", 0.3239, 0.0729, 0.6776], ["N", 0.7432, 0.639, 0.6654], ["N", 0.6822, 0.1451, 0.7282], ["N", 0.412, 0.5478, 0.8145], ["Al", 0.3076, 0.2984, 0.845], ["Al", 0.8481, 0.8601, 0.709], ["Al", 0.8516, 0.577, 0.9053], ["Al", 0.6422, 0.3297, 0.5172], ["Al", 0.7199, 0.0558, 0.6463], ["N", 0.73, 0.2102, 0.6489], ["Al", 0.1206, 0.6071, 0.7917], ["Al", 0.3367, 0.2638, 0.9135], ["Al", 0.6463, 0.2513, 0.6887], ["N", 0.9684, 0.7425, 0.5445], ["N", 0.963, 0.6156, 0.7995], ["N", 0.1717, 0.4783, 0.7667], ["Al", 0.5739, 0.8773, 0.8407], ["Al", 0.8218, 0.9215, 0.857], ["Al", 0.8565, 0.1927, 0.5292], ["N", 0.9878, 0.3346, 0.6233], ["N", 0.1335, 0.6528, 0.9713], ["Al", 0.0671, 0.3099, 0.6694], ["N", 0.966, 0.9564, 0.5998], ["Al", 0.5652, 0.6306, 0.7934], ["Al", 0.0446, 0.9776, 0.8418], ["N", 0.402, 0.1764, 0.6046], ["N", 0.0014, 0.2386, 0.8874], ["N", 0.3986, 0.6969, 0.5924], ["N", 0.0629, 0.1664, 0.6753], ["N", 0.3706, 0.1774, 0.8703], ["Al", 0.673, 0.609, 0.5299], ["Al", 0.0454, 0.0461, 0.5667], ["N", 0.1597, 0.0355, 0.8721], ["Al", 0.6633, 0.4516, 0.7431], ["Al", 0.0724, 0.7146, 0.6471], ["Al", 0.493, 0.2816, 0.8089], ["Al", 0.1194, 0.8304, 0.7068], ["N", 0.4152, 0.597, 0.669], ["N", 0.9744, 0.2772, 0.5438], ["Al", 0.9761, 0.9565, 0.6536], ["N", 0.1599, 0.1458, 0.5692], ["Al", 0.0698, 0.3153, 0.9276], ["Al", 0.4878, 0.3444, 0.7218], ["N", 0.7307, 0.6581, 0.9101], ["N", 0.3764, 0.4369, 0.6189], ["Al", 0.6926, 0.6901, 0.7124], ["Al", 0.8123, 0.0689, 0.7245], ["Al", 0.5199, 0.8263, 0.7449], ["Al", 0.1123, 0.3903, 0.8094], ["Al", 0.181, 0.089, 0.6878], ["Al", 0.7511, 0.8222, 0.7795], ["Al", 0.0318, 0.5699, 0.9442], ["N", 0.8165, 0.0721, 0.942], ["N", 0.7136, 0.0577, 0.5918], ["N", 0.4033, 0.7776, 0.9404], ["N", 0.2913, 0.6393, 0.8916], ["N", 0.156, 0.5175, 0.8412], ["Al", 0.8437, 0.5032, 0.5063], ["N", 0.8847, 0.4751, 0.8656], ["Al", 0.2435, 0.7376, 0.9327], ["N", 0.5388, 0.1366, 0.8069], ["N", 0.1275, 0.4141, 0.4964], ["Al", 0.4503, 0.7403, 0.5418], ["N", 0.3818, 0.45, 0.7238], ["Al", 0.911, 0.3817, 0.5734], ["N", 0.5994, 0.5909, 0.7421], ["Al", 0.8265, 0.3926, 0.9526], ["Al", 0.0968, 0.4886, 0.5415], ["Al", 0.5139, 0.1107, 0.867], ["N", 0.1272, 0.6765, 0.4736], ["Al", 0.3479, 0.7244, 0.6809], ["N", 0.4537, 0.9665, 0.8672], ["N", 0.9217, 0.0627, 0.5347], ["N", 0.7946, 0.7976, 0.8291], ["N", 0.5881, 0.1627, 0.9112], ["N", 0.0866, 0.1465, 0.4799], ["Al", 0.681, 0.6806, 0.6172], ["N", 0.8053, 0.4277, 0.7619], ["N", 0.5718, 0.0279, 0.6616], ["N", 0.1448, 0.4074, 0.5837], ["N", 0.96, 0.8851, 0.4681], ["N", 0.8896, 0.875, 0.9025], ["Al", 0.6305, 0.5438, 0.9343], ["N", 0.2994, 0.9309, 0.5949], ["N", 0.1656, 0.4407, 0.6699], ["N", 0.5804, 0.3438, 0.7705], ["N", 0.1423, 0.7738, 0.6033], ["N", 0.7567, 0.2447, 0.8075], ["N", 0.0339, 0.8215, 0.8442], ["N", 0.6822, 0.3936, 0.9349], ["N", 0.9858, 0.6494, 0.8976], ["N", 0.9035, 0.0389, 0.8353], ["N", 0.1959, 0.2297, 0.9239], ["N", 0.0522, 0.0374, 0.9635], ["Al", 0.3569, 0.9477, 0.7039], ["N", 0.1713, 0.2582, 0.8282], ["N", 0.8144, 0.7335, 0.7401], ["Al", 0.4599, 0.008, 0.5225], ["Al", 0.0223, 0.3067, 0.4947], ["N", 0.1032, 0.9233, 0.5314], ["N", 0.783, 0.3377, 0.5918], ["N", 0.0875, 0.7398, 0.7522], ["N", 0.3535, 0.3122, 0.7943], ["N", 0.9465, 0.5076, 0.5475], ["N", 0.5886, 0.8009, 0.7919], ["N", 0.3434, 0.5216, 0.4803], ["N", 0.9654, 0.3594, 0.8097], ["Al", 0.2249, 0.8702, 0.6369], ["N", 0.5999, 0.8166, 0.6166], ["Al", 0.2572, 0.908, 0.5417], ["Al", 0.4414, 0.0447, 0.7847], ["Al", 0.5557, 0.0734, 0.7116], ["N", 0.6096, 0.5331, 0.615], ["N", 0.0733, 0.9657, 0.7898], ["Al", 0.9305, 0.0218, 0.7827], ["Al", 0.2152, 0.146, 0.5146], ["Al", 0.8338, 0.9858, 0.5684], ["Al", 0.6854, 0.0408, 0.9151], ["Al", 0.6381, 0.9084, 0.5746], ["Al", 0.4426, 0.1314, 0.6523], ["N", 0.317, 0.043, 0.529], ["Al", 0.4392, 0.6751, 0.9007], ["N", 0.6192, 0.817, 0.7065], ["N", 0.7902, 0.2411, 0.8807], ["N", 0.9176, 0.1505, 0.7529], ["N", 0.5287, 0.5559, 0.8967], ["N", 0.1416, 0.8445, 0.9244], ["Al", 0.023, 0.7952, 0.8959], ["N", 0.9771, 0.8119, 0.6789], ["N", 0.6091, 0.6037, 0.981], ["Al", 0.0441, 0.7887, 0.5003], ["N", 0.2985, 0.2471, 0.4848], ["N", 0.242, 0.8971, 0.7351], ["N", 0.1999, 0.7354, 0.675], ["Al", 0.0394, 0.1958, 0.7273], ["N", 0.3999, 0.8562, 0.6619], ["N", 0.7538, 0.885, 0.5438], ["N", 0.4705, 0.9762, 0.7401], ["Al", 0.2819, 0.4617, 0.5783], ["N", 0.2149, 0.5797, 0.5501], ["Al", 0.1049, 0.8184, 0.7983], ["N", 0.856, 0.8404, 0.9756], ["N", 0.3028, 0.057, 0.8016]]}, "definitions": "The barrier for holes is the channel's valence edge less the insulator's, and that for electrons is the insulator's conduction edge less the channel's. By our own rule, the glass's valence edge passes over one filled level for every 20 anions, which in oxides usually puts it 0.2 to 0.7 eV under the highest, and with nitrogen can put it further. Its conduction edge passes over up to as many empty levels that are spread over fewer than ten atoms.", "run_times": ["r²SCAN and HSE06 on the channel's crystal in our DFT code (8 atoms): 52 s on 16 vCPUs (AMD EPYC).", "melt, quench and vibrations of the glass with PET-MAD, 6 runs (142 atoms): 3,089 to 3,964 s each on 4 vCPUs (AMD EPYC).", "r²SCAN relaxation of the glass in our DFT code, 6 runs (142 atoms): 77 to 174 s each on 16 vCPUs (AMD EPYC, Intel Xeon).", "levels of the glass in our DFT code, once with HSE06 and twice with dielectric-dependent PBE0, 6 runs (142 atoms): 147 to 551 s each on 16 vCPUs (AMD EPYC, Intel Xeon).", "melt and quench of the insulator on the channel with PET-MAD, 10 runs (314 atoms): 1,014 to 2,041 s each on 16 vCPUs (AMD EPYC, Intel Xeon).", "r²SCAN relaxation of the stack in our DFT code, 10 runs (314 atoms): 336 to 679 s each on 16 vCPUs (AMD EPYC, Intel Xeon)."]}